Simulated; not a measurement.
{"formula": "RbFe(SeO3)(SeO4)", "space_group": "R-3m", "property": "magnetic ordering temperature, exchange couplings and magnons", "method": {"name": "r²SCAN+U (U = 2.5 eV on Fe) fit to collinear orders' energies, with a classical Monte Carlo", "program": "The DFT code and UppASD 6.0.2", "known_error": "On oxides and fluorides with a U it was mostly too low, and came within a quarter of the measured ordering temperature for 7 of 9 in our first test but only 1 of 11 in a second, where it gave 0.1 to 2 times the measured one, and it was far too high for a ferromagnetic iodide."}, "notes": ["These values belong to the calculated collinear order, which may well not be the real one, and another order would have others.", "The couplings are from the energies of collinear orders, with the relaxed crystal held. 11 runs were made, in cells of up to 44 atoms. The k-meshes have 15 to 49 points.", "The model leaves out anisotropy, which can hold a collinear order against a small gain.", "The Curie–Weiss temperature is much rougher than an ordering temperature, and can have the wrong sign where couplings compete.", "A coupling's neighbours are the number of such pairs that an atom of its first site has, on average.", "With the same couplings, quantum spins S would have mean-field and Curie–Weiss temperatures (S + 1)/S times as large as these classical ones.", "With a U the couplings and magnons may still be too strong. Classical spins order too low, which can hide that in the temperature.", "The remaining notes are on the crystal's structure and ground state.", "In our tests on oxides, the gap in r²SCAN with a U missed measured ones by 0.5 eV on average, and was about as often too wide as too narrow.", "r²SCAN+U can choose the wrong magnetic order, or give one to a crystal that really has none."], "caution": "Some of these results are doubtful; see the notes after them.", "structure": {"cell": {"a": 5.447, "c": 40.867}, "sites": [["Rb", "3a", 0, 0, 0], ["Rb", "3b", 0, 0, 0.5], ["Fe", "6c", 0, 0, 0.0981], ["Se", "6c", 0, 0, 0.2289], ["Se", "6c", 0, 0, 0.385], ["O", "6c", 0, 0, 0.3455], ["O", "18h", 0.1594, 0.8406, 0.791], ["O", "18h", 0.1646, 0.8354, 0.6012]], "relaxed_in": "r²SCAN+U (U = 2.5 eV on Fe)", "starting_structure": "a measured one from the Crystallography Open Database"}, "values": {"neel_temperature_K": null, "mean_field_temperature_K": null, "curie_weiss_temperature_K": -96, "model_keeps_the_order": false, "magnon_bandwidth_meV": null, "mean_spins_with_what_they_induce_μB": {"Fe": 5.0}, "chief_couplings": [{"pair": "Fe–Fe", "distance_Å": 5.45, "neighbours": 6, "spins": "67% opposed", "J_meV": -4.15}, {"pair": "Fe–Fe", "distance_Å": 6.42, "neighbours": 3, "spins": "33% opposed", "J_meV": -0.01}, {"pair": "Fe–Fe", "distance_Å": 8.42, "neighbours": 3, "spins": "opposed", "J_meV": 0.0}]}, "ground_state": {"method": "r²SCAN+U", "program": "dft", "energy_above_hull_meV_per_atom": 0, "magnetic_order": "antiferromagnetic"}, "notes_on_the_results": {"notes": ["They are fitted to E = −Σ J e·e over pairs of unit vectors, so a positive J favours parallel spins. There are 4 couplings, out to 8.4 Å, which take in those of longer bonds. Of the couplings, 1 is too small to tell from none, and taken as none. The fit misses the energies by 0.01 meV per spin, where those energies span 17 meV per spin.", "All of one atom's couplings add up to: Fe +8.30 meV. In such a sum each counts as positive where it favours this order. In the model, parallel spins lie 17 meV per spin above this order, with the structure held.", "Cooled in UppASD, the model ends in a spiral or canted state, 2.1 meV per spin below this order. That gain is 33.3% of the cooled state's energy. In that state the Fe–Fe pairs at 5.45 Å that are parallel in this order have a mean cosine of −0.50, and the Fe–Fe pairs at 5.45 Å that are opposed in this order have a mean cosine of −0.50.", "In a classical Monte Carlo (UppASD) the cooled state orders at 15 K, against 48 K in mean field. Since that state isn't the collinear order that was calculated, neither of its temperatures is given as a value. In one direction its order has next to no stiffness, since its layers or chains are hardly coupled or since couplings cancel, and a lone layer or chain of such spins never quite orders. So the Monte Carlo's figure is only an estimate: the temperature at which the order spreads across the finite sample that was simulated, or across one of its layers. Whether and where the real crystal orders would depend on its anisotropy and on quantum fluctuations, which are left out.", "The remaining notes are on the crystal's structure and ground state.", "A non-collinear magnetic order, of which none was calculated, is likely to be lower."]}, "run_times": {"this_property": ["r²SCAN+U single point, 9 runs (44 atoms, spin-polarised): from 11 s (25 k-points) to 19 s (18 k-points) on 16 vCPUs (AMD EPYC), summing to 2.3 min.", "r²SCAN+U single point, 2 runs (22 atoms, 49 k-points, spin-polarised): 19 to 31 s each on 4 vCPUs (AMD EPYC).", "UppASD, classical Heisenberg Monte Carlo temperature scan with the model's ground state (4 spins and 24 couplings per cell, supercells of some thousands of spins): 45 s on 16 vCPUs (Intel Xeon).", "Together these used 52 vCPU-minutes."]}}